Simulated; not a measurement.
{"formula": "C2H8Fe2N8O7S4", "space_group": "P-1", "property": "magnetic ground state among collinear orders", "method": {"name": "r²SCAN+rVV10", "program": "dft", "known_error": "On insulators without a U in our tests, it told rightly whether a magnet has a net moment or is an antiferromagnet in 124 of 135, missed measured ordered moments by 0.4 μB on average, and gave an order to 9 of 22 that really have none. Its competing phases and elements may have used any of our builds. Put on one zero, their energies agreed within 0.13 meV per atom in nine of ten, but about one magnetic run in fifty ended in another state."}, "notes": ["The moments are spins alone, and a site's is that within a sphere whose radius is about 0.4 of its atom's shortest bond.", "A label such as Fe1 counts that element's sites, in the structure's order.", "Without a U, the gap in r²SCAN+rVV10 of a compound with moments on an open d shell can be several times too narrow."], "caution": "Some of these results are doubtful; see the notes after them.", "structure": {"cell": {"a": 6.226, "b": 10.239, "c": 12.039, "alpha": 87.33, "beta": 87.84, "gamma": 88.35}, "sites": [["Fe", "2i", 0.0998, 0.0052, 0.3969], ["Fe", "2i", 0.2407, 0.233, 0.98], ["C", "2i", 0.2797, 0.3514, 0.7239], ["C", "2i", 0.4132, 0.3758, 0.175], ["O", "2i", 0.0923, 0.6542, 0.6546], ["O", "2i", 0.0828, 0.9108, 0.8041], ["O", "2i", 0.1622, 0.8767, 0.046], ["O", "2i", 0.1916, 0.6021, 0.4634], ["O", "2i", 0.3806, 0.7707, 0.5545], ["O", "2i", 0.4602, 0.0581, 0.1268], ["O", "2i", 0.4578, 0.0417, 0.6372], ["N", "2i", 0.0073, 0.8149, 0.0453], ["N", "2i", 0.0277, 0.9482, 0.717], ["N", "2i", 0.0682, 0.3629, 0.7385], ["N", "2i", 0.3484, 0.3315, 0.2748], ["N", "2i", 0.3618, 0.9743, 0.3851], ["N", "2i", 0.3704, 0.3988, 0.6297], ["N", "2i", 0.3839, 0.1301, 0.0613], ["N", "2i", 0.3797, 0.6173, 0.8526], ["H", "2i", -0.0033, 0.3294, 0.8102], ["H", "2i", 0.0245, 0.6021, 0.3244], ["H", "2i", 0.1882, 0.3297, 0.2947], ["H", "2i", 0.2795, 0.4412, 0.5691], ["H", "2i", 0.2662, 0.6371, 0.795], ["H", "2i", 0.3354, 0.5734, 0.9269], ["H", "2i", 0.4543, 0.2978, 0.3331], ["H", "2i", 0.4703, 0.6151, 0.3875], ["S", "2i", 0.0636, 0.1648, 0.5163], ["S", "2i", 0.1797, 0.7035, 0.5465], ["S", "2i", 0.2173, 0.4213, 0.0786], ["S", "2i", 0.4456, 0.2775, 0.8217]], "relaxed_in": "r²SCAN+rVV10", "starting_structure": "a measured one from the Crystallography Open Database"}, "values": {"magnetic_order": "antiferromagnetic", "kind_of_order_is_decided_in_this_method": true, "net_moment_μB_per_formula_unit": 0.0, "site_moments_μB": {"Fe1": [1.24, -1.24], "Fe2": [1.79, -1.79], "O2": [0.12, -0.12], "O3": [0.19, -0.19], "O6": [0.15, -0.15], "O7": [0.11, -0.11], "N1": [0.15, -0.15], "N2": [0.1, -0.1], "N5": [0.09, -0.09], "N7": [0.12, -0.12]}, "list_of_orders": [{"order": "the ground state's order (spins opposed in all of the Fe1–Fe1 pairs at 2.73 Å, all of the Fe1–Fe2 pairs at 5.49 Å, all of the Fe1–Fe1 pairs at 5.65 Å, all of the Fe2–Fe2 pairs at 6.19 Å and none at 6.23 Å)", "energy_meV_per_magnetic_atom": -166}, {"order": "spins opposed in all of the Fe1–Fe1 pairs at 2.73 Å, all of the Fe1–Fe2 pairs at 5.49 Å, all of the Fe1–Fe1 pairs at 5.65 Å, none of the Fe2–Fe2 pairs at 6.19 Å and none at 6.23 Å", "energy_meV_per_magnetic_atom": -165}, {"order": "spins opposed in all of the Fe1–Fe1 pairs at 2.73 Å, all of the Fe1–Fe2 pairs at 5.49 Å, none of the Fe1–Fe1 pairs at 5.65 Å, none of the Fe2–Fe2 pairs at 6.19 Å and all at 6.23 Å", "energy_meV_per_magnetic_atom": -164}, {"order": "parallel spins", "energy_meV_per_magnetic_atom": 0}]}, "ground_state": {"method": "r²SCAN+rVV10", "program": "dft", "energy_above_hull_meV_per_atom": 337}, "notes_on_the_results": {"notes": ["By their coarse meshes of k-points, the list's energies can be several meV off.", "Some of its opposed spins lie within one molecule or ion, so they may only be paired there, with no long-range order.", "Spins are opposed in all of the Fe1–Fe1 pairs at 2.73 Å. The spins form alternating (1 0 −1) layers, 2.4 to 3.0 Å apart.", "This is the lowest state found from 49 collinear starts. The list's distances and energies, per Fe, are from rougher runs with fewer k-points, on one structure close to the final one. With the two compared states relaxed and with the full k-points, this state lies 115 meV per Fe below parallel spins. The list leaves out further states, from −164 up."]}}